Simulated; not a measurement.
{"formula": "V2FePt2", "space_group": "C2/m", "property": "optical response and colour of a metal", "method": {"name": "r²SCAN", "program": "dft", "known_error": "In our tests on 21 metals, its reflectance near 633 nm missed the measured one by 4 percentage points in the median, but by 19 to 28 in copper, TiN and AuAl₂, and in an earlier test by 38 in VN."}, "notes": ["The spectrum is that of independent particles, without local fields or spin–orbit coupling. The free electrons' damping isn't calculated, but taken as 0.1 eV. The transitions between bands are smeared by 0.1 eV, and their lifetimes, which would smooth peaks and dips, are left out.", "A reflectance is a flat surface's at normal incidence, and the colour is that of its mirror reflection in daylight. They and ε are means over polarisations. The film is free-standing and has that mean ε, and the sunlight is AM1.5G. The sphere is far smaller than the wavelength, and a value for a range is a mean over photon energy.", "These are the figures of the magnetic order that is given, and can change much with that order. The plasma energy and colour can be far off if the moments are false.", "The lowest plasmon is taken as the first energy at which ε₁ rises through zero with an ε₂ under 2, or under 5 if that zero is sharp. The strongest peak of energy loss can lie far higher. Over 8 eV ε₁ often grazes zero, so the plasmon can be many eV wide, and another zero could have counted. Its energy hasn't been tested against measurement.", "The remaining notes are on the crystal's structure and ground state.", "r²SCAN puts the magnetic metals Cr, Fe and Co too low in energy beside many of their compounds, so one that has been made can seem unstable, most of all where that element is among its competing phases.", "r²SCAN can give a metal moments that are too large, or that the real one lacks, and can choose the wrong order."], "values": {"unscreened_plasma_energy_of_free_electrons_eV": 3.74, "least_unscreened_plasma_energy_over_polarisations_eV": 3.49, "polarisation_of_plasmon_and_onset": "in the direction in which the crystal conducts best", "lowest_plasmon_eV": 12.01, "interband_onset_eV": null, "reflectance_percent": {"450 nm": 58, "550 nm": 57, "633 nm": 59, "650 nm": 59}, "permittivity_at_633_nm": {"ε1": -0.1, "ε2": 28}, "interband_ε2": {"0.5 eV": 78, "0.75 eV": 56, "1 eV": 50, "1.25 eV": 37, "1.5 eV": 34, "2 eV": 27, "3 eV": 20, "5 eV": 9.9}, "plasmonic_quality_−ε1/ε2_at_633_nm": 0.0, "colour_CIELAB": {"L*": 80, "a*": 1, "b*": 0, "C*": 1}, "sunlight_absorbed_by_an_opaque_piece_percent": 38, "daylight_through_a_10_nm_film_percent": 16, "width_of_hyperbolic_range_eV": 0.0, "absorption_of_a_small_sphere_in_water_um2_per_um3": {"400 to 700 nm": 11, "700 to 1350 nm": 3.8}, "mean_interband_ε2_from_800_to_2500_nm": 49}, "structure": {"cell": {"a": 8.454, "b": 3.831, "c": 5.964, "beta": 133.24}, "sites": [["V", "4i", 0.413, 0, 0.2122], ["Fe", "2a", 0, 0, 0], ["Pt", "4i", 0.2081, 0, 0.622]], "relaxed_in": "r²SCAN", "starting_structure": "a calculated one from the Alexandria database"}, "ground_state": {"method": "r²SCAN", "program": "dft", "energy_above_hull_meV_per_atom": 129, "magnetic_order": "ferrimagnetic"}, "notes_on_the_results": {"notes": ["The free electrons' plasma energy is 3.74 eV (4.0 along b, 3.6 at 8° from a and 3.5 nearly perpendicular to the ab plane). The plasmon is given for light polarised in the direction in which the crystal conducts best. That polarisation's ε₁ first rises through zero at 1.38 eV, but with an ε₂ of 31 that is too damped to count as a plasmon. The lowest zero that is sharp, or has little loss, is the plasmon at 12.01 eV.", "For light polarised in the direction in which the crystal conducts best, the ε₂ of the transitions between bands is already over 1 at 0.3 eV, the lowest energy that is looked at, so no onset is given. A clear window, in which it stays under 1 just above the plasmon, is looked for only where the plasmon lies under 5 eV.", "At 633 nm, by axis, ε is −4.3 + 31i at 22° from c, 0.76 + 27i along b and 3.3 + 26i at 21° from a. Depending on the polarisation, the reflectance runs from 56 to 63%, a contrast of 7 points.", "The absorption of a small sphere of it in water has no strong, clear peak between 0.5 and 5 eV, but rises to 52 μm² per μm³ by 5 eV. The sphere's plasmon needs ε₁ near −3.5 and a small ε₂.", "From 0.62 eV to 2.71 eV, ε₁ is negative for one polarisation and positive for another. But to count as hyperbolic it has to be larger in size than ε₂ in both, and no such range is 0.05 eV wide. Within that stretch it comes nearest at 1.04 eV, where ε is −8.9 + 46i along b and 11 + 53i nearly perpendicular to the ab plane."]}, "run_times": {"this_property": ["r²SCAN single point with independent-particle optics (5 atoms, 1,536 k-points, 768-point k-mesh for the optics, 89 bands, k·p interpolation between the k-points, spin-polarised): 70 s on 16 vCPUs (AMD EPYC)."]}}